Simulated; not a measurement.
{"formula": "ZnTiW(PO4)3", "space_group": "R3c", "property": "relaxed structure and formation energy", "method": {"name": "r²SCAN+U (U = 1.4 eV on Ti and 3 eV on W)", "program": "dft", "known_error": "On oxides and halides with a U in our tests, it missed measured formation enthalpies by 0.03 eV per atom and volumes by 1% on average. Its competing phases and elements may have used any of our builds. Put on one zero, their energies agreed within 0.13 meV per atom in nine of ten, but about one magnetic run in fifty ended in another state."}, "notes": ["DFT took every step of the relaxation. No distortion of lower symmetry was looked for, except any that an order of spins or orbitals brings, so the crystal may be unstable against one.", "The values with spin–orbit coupling rest on a further run, with no atom moved and the spins started along c. All the others leave it out.", "The hull is built from a list of measured and predicted phases of these elements, in the same method. Most of those were relaxed by a learned potential and then loosely by DFT, which in a few left the potential's cell as it was.", "The energies of the metals with a U, and of O₂, F₂ and Cl₂, each have a shift that is fitted to measured formation enthalpies.", "A label such as O1 counts that element's sites, in the structure's order.", "The formation energy is relative to hcp Zn, Ti's fitted energy, W's fitted energy, black P (measured enthalpies usually start from red P or else from white P, which lies higher) and O₂'s fitted energy.", "Our list of phases has no other structure of this formula, so none was compared.", "The relaxed crystal is itself among the listed phases, one from the Materials Project.", "The formation energy isn't corrected for spin–orbit coupling.", "The gap in r²SCAN+U may be too narrow, but a U on Mo or W can also open a gap in a crystal that is really a metal.", "The magnetic orders were compared without spin–orbit coupling, which is strong on W, and can change which is lowest.", "r²SCAN+U can choose the wrong magnetic order, or give one to a crystal that really has none."], "caution": "Some of these results are doubtful; see the notes after them.", "structure": {"cell": {"a": 8.681, "c": 20.747}, "sites": [["Zn", "6a", 0, 0, -0.0012], ["Ti", "6a", 0, 0, 0.1443], ["W", "6a", 0, 0, 0.3571], ["P", "18b", 0.0085, 0.3015, 0.2488], ["O", "18b", 0.0017, 0.1907, 0.189], ["O", "18b", 0.0091, 0.1866, 0.9237], ["O", "18b", 0.0217, 0.2151, 0.3092], ["O", "18b", 0.1744, 0.4885, 0.2397]], "relaxed_in": "r²SCAN+U (U = 1.4 eV on Ti and 3 eV on W)", "before_relaxation": {"source": "a calculated one from the Alexandria database", "space_group": "R3c", "cell": {"a": 8.777, "c": 21.151}, "sites": [["Zn", "6a", 0, 0, 0], ["Ti", "6a", 0, 0, 0.1454], ["W", "6a", 0, 0, 0.3572], ["P", "18b", 0.0102, 0.3017, 0.2488], ["O", "18b", 0.0031, 0.1895, 0.1896], ["O", "18b", 0.0085, 0.1886, 0.9231], ["O", "18b", 0.0236, 0.216, 0.3083], ["O", "18b", 0.1767, 0.4876, 0.2399]]}}, "values": {"formation_energy_eV_per_atom": -2.426, "energy_above_hull_meV_per_atom": 57, "band_gap_eV": 0.52, "gap_is_direct": true, "least_direct_gap_eV": 0.52, "density_g_per_cm3": 4.28, "volume_Å3_per_atom": 12.54, "magnetic_order": "ferromagnetic", "kind_of_order_is_decided_in_this_method": false, "net_moment_μB_per_formula_unit": 3.0, "band_gap_with_spin_orbit_eV": 0.45, "dimensions_of_bonding": 3, "is_polar": true, "nearest_neighbours_Å": {"P–O": 1.49, "Ti–O": 1.89, "W–O": 2.04, "Zn–O": 2.13}, "neighbours": {"Zn": "6 O (3 at 2.13 and 3 at 2.22 Å)", "Ti": "6 O (3 at 1.89 and 3 at 2.09 Å) [TiO₆ octahedron, uneven bonds, angles 75 to 98°]", "W": "6 O (3 at 2.04 and 3 at 2.10 Å) [WO₆ octahedron, angles 81 to 98°]", "P": "4 O (1 at 1.49, 1 at 1.54 and 2 at 1.55 Å)", "O1": "1 P at 1.55 Å and 1 Ti at 1.89 Å (P–O–Ti 156°)", "O2": "1 P at 1.54 Å, 1 W at 2.10 Å and 1 Zn at 2.22 Å", "O3": "1 P at 1.49 Å and 1 W at 2.04 Å (P–O–W 151°)", "O4": "1 P at 1.55 Å, 1 Ti at 2.09 Å and 1 Zn at 2.13 Å"}, "shortest_distances_of_other_pairs_Å": {"Zn–W": 2.94, "Zn–Ti": 3.02}, "lowest_mixture_of_other_formulas": [{"formula": "TiP2O7", "space_group": "P2_1/c", "share_of_atoms": 0.407, "formation_energy_eV_per_atom": -2.761, "structure_is_by_analogy": true}, {"formula": "Zn3(PO4)2", "space_group": "C2/c", "share_of_atoms": 0.241, "formation_energy_eV_per_atom": -2.224, "structure_is_from": "the Materials Project"}, {"formula": "WO(PO4)", "space_group": "P2_12_12_1", "share_of_atoms": 0.233, "formation_energy_eV_per_atom": -2.329, "structure_is_from": "the Materials Project"}, {"formula": "Ti2O(PO4)2", "space_group": "C2/m", "share_of_atoms": 0.096, "formation_energy_eV_per_atom": -2.893, "structure_is_by_analogy": true}, {"formula": "W", "share_of_atoms": 0.022}], "energy_above_that_mixture_meV_per_atom": 57, "lower_form_from_a_second_start": {"space_group": "Cc", "cell": {"a": 14.641, "b": 8.664, "c": 8.647, "beta": 124.31}, "sites": [["Zn", "4a", 0, 0.246, 0], ["Ti", "4a", 0.1479, 0.2502, 0.8779], ["W", "4a", 0.36, 0.2473, 0.661], ["P", "4a", 0.103, 0.3987, 0.477], ["P", "4a", 0.2504, 0.0478, 0.2684], ["P", "4a", 0.4, 0.3993, 0.0664], ["O", "4a", 0.0159, 0.3276, 0.2803], ["O", "4a", 0.0851, 0.4256, 0.9592], ["O", "4a", 0.0909, 0.3412, 0.6284], ["O", "4a", 0.1605, 0.1511, 0.1112], ["O", "4a", 0.1978, 0.05, 0.8419], ["O", "4a", 0.2133, 0.3492, 0.5095], ["O", "4a", 0.2885, 0.3612, 0.0283], ["O", "4a", 0.3076, 0.051, 0.6992], ["O", "4a", 0.3454, 0.1515, 0.4243], ["O", "4a", 0.4112, 0.3485, 0.9103], ["O", "4a", 0.4207, 0.4216, 0.5813], ["O", "4a", 0.4874, 0.3285, 0.259]]}}, "notes_on_the_results": {"notes": ["A second start reached a lower form with another magnetic state, so the kind of order isn't decided.", "Through its 6 O, Zn shares faces with 1 Ti and 1 W, and corners with 6 P. Through its 6 O, Ti shares a face with 1 Zn, and corners with 6 P. Through its 6 O, W shares a face with 1 Zn, and corners with 6 P. Through its 4 O, P shares corners with 2 Zn, 2 Ti and 2 W.", "Started from a learned potential's guess instead, DFT relaxes the crystal into another form, with space group Cc and 12.58 Å³ per atom, which is 16 meV per atom lower, and which the energy above the hull doesn't count. That form is ferrimagnetic, with moments of up to 0.92 μB within atomic spheres.", "Neighbours in that form: Zn has 6 O at 2.09 to 2.41 Å. Ti has 6 O at 1.96 to 2.10 Å [TiO₆ octahedron, angles 78 to 101°]. W has 6 O at 1.97 to 2.11 Å [WO₆ octahedron, angles 78 to 98°]. P1, P2 and P3 have 4 O at 1.50 to 1.57 Å. O1, O9 and O11 have 1 P at 1.56 to 1.57 Å, 1 W at 2.01 to 2.11 Å and 1 Zn at 2.16 to 2.41 Å. O2, O4 and O12 have 1 P at 1.54 Å, 1 Ti at 2.08 to 2.10 Å and 1 Zn at 2.09 to 2.14 Å. O3, O5 and O7 have 1 P at 1.50 to 1.51 Å and 1 Ti at 1.96 to 1.99 Å (P–O–Ti 149 to 154°). O6, O8 and O10 have 1 P at 1.51 to 1.54 Å and 1 W at 1.97 to 2.04 Å (P–O–W 152 to 155°). The shortest Zn–Ti distance is 2.90 Å and Zn–W 3.06 Å.", "The other values and the later notes are of the crystal, and not of that form.", "The lowest calculated mixture of competing phases rests on the fitted energy of W, with which that metal's compounds are usually off by 0.1 eV for each of its atoms, and seldom by over 0.3. Alloys and other metal-rich compounds of W are left out in r²SCAN+U, and one of them might lower the mixture.", "The magnetic order is undecided, since the lowest states are too close to rank with confidence.", "The gap depends on the order: in r²SCAN+U and on the same k-points, another state, with opposed spins and no net moment, has a gap that is 0.18 eV wider.", "Occupations of the d shells' natural orbitals, out of 1 for each spin, with U = 1.4 eV on Ti and 3 eV on W: Ti, majority 0.26 × 2, 0.21 × 2, 0.18 and minority 0.26 × 2, 0.16 × 2, 0.13; W, majority 0.96 × 3, 0.26 × 2 and minority 0.23 × 2, 0.10 × 2, 0.08.", "The band gap is direct, at the zone-boundary point k = (0, 0.5, 1). Both edges of the gap belong to the majority spin. Here k is in the reciprocal axes of the conventional cell."]}, "run_times": {"relaxation_and_ground_state": ["The learned potential PET-MAD, first guess at the structure, which DFT may not use (36 atoms): 12 s on 4 vCPUs (AMD EPYC).", "r²SCAN+U single point, 2 runs (36 atoms, 3×3×3 k-mesh): 39 s (light settings) and 2.0 min (spin-polarised) on 4 vCPUs (AMD EPYC).", "r²SCAN+U single point (36 atoms, 6×6×6 k-mesh): 1.7 min on 16 vCPUs (AMD EPYC).", "r²SCAN+U search for the lowest filling of the orbitals, 3 runs (36 atoms, spin-polarised, light settings): from 68 s (6 k-points) to 18 min (9 k-points) on 4 vCPUs (AMD EPYC), summing to 28 min.", "r²SCAN+U single point, 6 runs (36 atoms): from 25 s (16 k-points, light settings) to 2.8 min (3×3×3 k-mesh, spin-polarised) on 4 vCPUs (AMD EPYC), summing to 7.5 min.", "r²SCAN+U single point, 26 runs (spin-polarised): from 12 s (36 atoms, 16 k-points, light settings) to 4.5 min (72 atoms, 64 k-points) on 16 vCPUs, summing to 14 min.", "r²SCAN+U relaxation, 9 runs (spin-polarised): from 25 s (36 atoms, 3×3×3 k-mesh, 6 steps) to 12 min (72 atoms, 64 k-points, 8 steps) on 16 vCPUs (AMD EPYC), summing to 28 min.", "r²SCAN+U relaxation, 2 runs (36 atoms): 3.9 min (50 k-points, 10 steps) and 6.0 min (108 k-points, 9 steps) on 16 vCPUs (AMD EPYC).", "r²SCAN+U single point with band energies, 3 runs (36 atoms, spin-polarised): from 28 s (108 k-points, bands at 5 k-points) to 53 s (108 k-points, bands at 50 k-points) on 16 vCPUs (AMD EPYC), summing to 1.8 min.", "r²SCAN+U+SOC single point with band energies (36 atoms, 3×3×3 k-mesh, bands at 12 k-points): 41 s on 16 vCPUs (AMD EPYC).", "Together these used 17 vCPU-hours."]}}